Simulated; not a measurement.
{"formula": "AgCdSb", "space_group": "F-43m", "property": "relaxed structure and formation energy", "method": {"name": "r²SCAN+rVV10", "program": "dft", "known_error": "On compounds with a large volume per atom in our tests, it missed measured formation enthalpies by 0.06 eV per atom and volumes by 1.7% on average."}, "notes": ["A learned potential took the relaxation's first steps, and DFT finished it. No distortion of lower symmetry was looked for, except any that an order of spins or orbitals brings, so the crystal may be unstable against one.", "The values with spin–orbit coupling rest on a further run, with no atom moved. All the others leave it out.", "The hull is built from a list of measured and predicted phases of these elements, in the same method. Most of those were relaxed by a learned potential and then loosely by DFT, which in a few left the potential's cell as it was.", "In our tests the cohesive energies of 22 transition metals missed by 0.4 eV per atom on average, and a compound carries its elements' errors in proportion.", "The states at the Fermi level are averaged over about 0.1 eV.", "The formation energy is relative to fcc Ag, hcp Cd and rhombohedral Sb.", "Our list of phases has no other structure of this formula, so none was compared."], "values": {"formation_energy_eV_per_atom": 0.008, "energy_above_hull_meV_per_atom": 70, "cohesive_energy_eV_per_atom": 2.42, "band_gap_eV": 0.0, "states_at_fermi_level_per_eV_per_atom": 0.28, "unenhanced_sommerfeld_coefficient_mJ_per_K2_per_mol_of_atoms": 0.67, "density_g_per_cm3": 7.98, "volume_Å3_per_atom": 23.72, "magnetic_order": "none", "formation_energy_with_spin_orbit_eV_per_atom": 0.007, "band_gap_with_spin_orbit_eV": 0.0, "states_at_fermi_level_with_spin_orbit_per_eV_per_atom": 0.29, "dimensions_of_bonding": 3, "is_polar": false, "nearest_neighbours_Å": {"Ag–Cd": 2.85, "Ag–Sb": 2.85}, "neighbours": {"Ag": "4 Cd at 2.85 Å and 4 Sb at 2.85 Å", "Cd": "4 Ag at 2.85 Å and 6 Sb at 3.29 Å", "Sb": "4 Ag at 2.85 Å and 6 Cd at 3.29 Å"}, "lowest_mixture_of_other_formulas": [{"formula": "Ag3Cd", "space_group": "Pm-3m", "share_of_atoms": 0.444, "formation_energy_eV_per_atom": -0.058, "structure_is_from": "the Materials Project"}, {"formula": "CdSb", "space_group": "Pbca", "share_of_atoms": 0.444, "formation_energy_eV_per_atom": -0.082, "structure_is_from": "the Materials Project"}, {"formula": "Sb", "share_of_atoms": 0.111}], "energy_above_that_mixture_meV_per_atom": 70}, "structure": {"cell": {"a": 6.578}, "sites": [["Ag", "4a", 0, 0, 0], ["Cd", "4c", 0.25, 0.25, 0.25], ["Sb", "4d", 0.75, 0.75, 0.75]], "relaxed_in": "r²SCAN+rVV10", "before_relaxation": {"source": "a calculated one from the Materials Project", "space_group": "F-43m", "cell": {"a": 6.695}, "sites": [["Ag", "4a", 0, 0, 0], ["Cd", "4c", 0.25, 0.25, 0.25], ["Sb", "4d", 0.75, 0.75, 0.75]]}}, "notes_on_the_results": {"notes": ["The relaxed crystal is itself among the listed phases, one from the Materials Project, and the Materials Project or the COD lists a sample in its space group.", "No lower state came from starting with parallel spins.", "Its electrons could fill whole bands, but these overlap the next by at least 1.73 eV."]}, "run_times": {"relaxation_and_ground_state": ["r²SCAN+rVV10 single point, 4 runs (3 atoms): from 4 s to 22 s (both of those: 432 k-points, spin-polarised, light settings) on 4 vCPUs (AMD EPYC), summing to 45 s.", "r²SCAN+rVV10 relaxation, 2 runs (3 atoms, 4 steps): 31 s (8×8×8 k-mesh) and 59 s (14×14×14 k-mesh) on 4 vCPUs (AMD EPYC).", "r²SCAN+rVV10 single point with band energies (3 atoms, 9×9×9 k-mesh, bands at 108 k-points): 18 s on 4 vCPUs (AMD EPYC).", "r²SCAN+rVV10 single point with density of states (3 atoms, 2,000 k-points): 15 s on 4 vCPUs (AMD EPYC).", "r²SCAN+rVV10+SOC single point with density of states (3 atoms, 2,000 k-points): 26 s on 16 vCPUs (AMD EPYC).", "Together these used 18 vCPU-minutes."]}}